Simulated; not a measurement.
{"formula": "Th2Os2Si2C", "space_group": "C2/m", "property": "relaxed structure and formation energy", "method": {"name": "r²SCAN", "program": "our DFT code", "known_error": "On alloys and other crystals with few anions or none in our tests, it missed measured formation enthalpies by 0.05 eV per atom and volumes by 1.5% on average. Its competing phases and elements may have used any of our builds. Put on one zero, their energies agreed within 0.13 meV per atom in nine of ten, but about one magnetic run in fifty ended in another state."}, "notes": ["A learned potential took the relaxation's first steps, and DFT finished it. No distortion of lower symmetry was looked for, except any that an order of spins or orbitals brings, so the crystal may be unstable against one.", "The values with spin–orbit coupling rest on a further run, with no atom moved. All the others leave it out. In our tests on ThN and ThTe, the coupling raised the formation energy by 0.01 eV per atom in our DFT code, but by 0.06 and 0.03 in VASP.", "The hull is built from a list of measured and predicted phases of these elements, in the same method. Most of those were relaxed by a learned potential and then loosely by DFT, which in a few left the potential's cell as it was.", "In our tests the cohesive energies of 22 transition metals missed by 0.4 eV per atom on average, and a compound carries its elements' errors in proportion.", "In our tests the cohesive energies of Th to Cm missed by up to 1 eV per atom.", "The states at the Fermi level are averaged over about 0.1 eV.", "Our list of phases has no other structure of this formula, so none was compared.", "Thorium has no stable isotope, so this crystal is radioactive."], "values": {"formation_energy_eV_per_atom": -0.718, "energy_above_hull_meV_per_atom": 0, "cohesive_energy_eV_per_atom": 7.16, "band_gap_eV": 0.0, "states_at_fermi_level_per_eV_per_atom": 0.6, "unenhanced_sommerfeld_coefficient_mJ_per_K2_per_mol_of_atoms": 1.42, "density_g_per_cm3": 11.87, "volume_Å3_per_atom": 18.23, "magnetic_order": "none", "formation_energy_with_spin_orbit_eV_per_atom": -0.719, "band_gap_with_spin_orbit_eV": 0.0, "states_at_fermi_level_with_spin_orbit_per_eV_per_atom": 0.61, "dimensions_of_bonding": 3, "is_polar": false, "nearest_neighbours_Å": {"Os–C": 1.91, "Os–Si": 2.42, "Th–C": 2.75}, "neighbours": {"Th": "2 C at 2.75 Å (97° apart), 5 Si (1 at 3.09, 2 at 3.11 and 2 at 3.26 Å), 6 Os at 3.21 to 3.47 Å and 4 Th (1 at 3.62, 2 at 3.80 and 1 at 3.88 Å) [1 more Si at 3.73 Å]", "Os": "1 C at 1.91 Å, 3 Si (2 at 2.42 and 1 at 2.46 Å), 2 Os at 2.97 Å and 6 Th at 3.21 to 3.47 Å", "Si": "3 Os (2 at 2.42 and 1 at 2.46 Å), 1 Si at 2.94 Å and 5 Th (1 at 3.09, 2 at 3.11 and 2 at 3.26 Å) [1 more Th at 3.73 Å]", "C": "2 Os at 1.91 Å (180° apart) and 4 Th at 2.75 Å [COs₂Th₄ octahedron, angles 83 to 97°]"}, "lowest_mixture_of_other_formulas": [{"formula": "ThOs2Si2", "space_group": "I4/mmm", "share_of_atoms": 0.714, "formation_energy_eV_per_atom": -0.826, "structure_is_from": "the Materials Project"}, {"formula": "ThC", "space_group": "Fm-3m", "share_of_atoms": 0.286, "formation_energy_eV_per_atom": -0.414, "structure_is_from": "the Materials Project"}], "energy_above_that_mixture_meV_per_atom": -10}, "structure": {"cell": {"a": 11.208, "b": 4.128, "c": 7.151, "beta": 129.51}, "sites": [["Th", "4i", 0.4346, 0, 0.1756], ["Os", "4i", 0.1989, 0, 0.3135], ["Si", "4i", 0.1662, 0, 0.6224], ["C", "2a", 0, 0, 0]], "relaxed_in": "r²SCAN", "before_relaxation": {"source": "a calculated one from the Alexandria database", "space_group": "C2/m", "cell": {"a": 11.193, "b": 4.139, "c": 7.154, "beta": 129.4}, "sites": [["Th", "4i", 0.4348, 0, 0.174], ["Os", "4i", 0.2005, 0, 0.3145], ["Si", "4i", 0.1624, 0, 0.6203], ["C", "2a", 0, 0, 0]]}}, "notes_on_the_results": {"notes": ["The formation energy is relative to fcc Th, hcp Os, diamond Si and graphite.", "The relaxed crystal is itself among the listed phases, one from Alexandria.", "No lower state came from starting with parallel or opposed spins."]}, "run_times": {"relaxation_and_ground_state": ["The learned potential PET-MAD, first guess at the structure, which DFT may not use (7 atoms): 19 s on 4 vCPUs (AMD EPYC).", "Our DFT code, r²SCAN single point, 7 runs (7 atoms): from 17 s (300 k-points, light settings) to 44 s (288 k-points, spin-polarised, light settings) on 4 vCPUs (Intel Xeon), summing to 3.4 min.", "Our DFT code, r²SCAN single point, 5 runs: from 12 s to 32 s (both of those: 14 atoms, 150 k-points, spin-polarised, light settings) on 16 vCPUs, summing to 91 s.", "Our DFT code, r²SCAN relaxation (7 atoms, 360 k-points, 7 steps): 15 s on 16 vCPUs (Intel Xeon).", "Our DFT code, r²SCAN single point with band energies (7 atoms, 360 k-points, bands at 477 k-points): 19 s on 16 vCPUs (Intel Xeon).", "Our DFT code, r²SCAN single point with density of states (7 atoms, 144 k-points, 1,152-point k-mesh for the density of states): 13 s on 16 vCPUs (Intel Xeon).", "Our DFT code, r²SCAN+SOC single point with density of states (7 atoms, 144 k-points, 1,152-point k-mesh for the density of states): 41 s on 16 vCPUs (Intel Xeon).", "Together these used 63 vCPU-minutes."]}}